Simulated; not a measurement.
{"formula": "Sr4Bi2O9", "space_group": "P2_1/c", "property": "point defect", "of": {"defect": "La on Sr's site", "site": ["Sr", "4e", 0.1592, 0.001, 0.6673]}, "method": {"name": "r²SCAN supercell at one k-point, searched from several starting structures in PBEsol, corrected for its size, and set against HSE06's band edges", "program": "VASP 6.6.1, with our DFT code for the band edges and the permittivity, and pydefect 0.10.1 for the correction"}, "notes": ["Only the nearest neighbours are listed, so longer bonds may be left out.", "The remaining notes are on the crystal's structure and ground state.", "The gap in r²SCAN is typically 20 to 30% too narrow, by our tests."], "caution": "Some of these results are doubtful; see the notes after them.", "values": {"host_band_gap_eV": 2.36, "stable_charges": [1, 0], "further_charges_may_be_stable": true, "transition_levels": [{"charges": "+1/0", "above_valence_band_eV": null, "below_conduction_band_eV": null}], "formation_energy_with_fermi_level_at_valence_band_top_eV": {"+1": -1.99, "0": null}, "formation_energy_with_fermi_level_in_mid_gap_eV": -0.81, "growth_for_these_energies": {"chemical_potentials_from_elements_at_0_K_eV": {"La": -7.99, "Sr": -5.09}, "in_equilibrium_with": ["solid Sr₆Bi₂O₁₁ (structure by analogy)", "solid Sr₂Bi₂O₅ from the Materials Project", "solid Sr₂LaBiO₆ from the Materials Project"]}}, "structure": {"cell": {"a": 8.45, "b": 6.124, "c": 19.716, "beta": 114.96}, "sites": [["Sr", "4e", 0.0718, 0.0525, 0.8293], ["Sr", "4e", 0.1592, 0.001, 0.6673], ["Sr", "4e", 0.2499, 0.5528, 0.0097], ["Sr", "4e", 0.4177, 0.0477, 0.1667], ["Bi", "2a", 0, 0, 0], ["Bi", "2b", 0.5, 0, 0], ["Bi", "4e", 0.3303, 0.5069, 0.8376], ["O", "4e", 0.0912, 0.2107, 0.5548], ["O", "4e", 0.143, 0.6637, 0.5986], ["O", "4e", 0.1518, 0.0513, 0.3792], ["O", "4e", 0.194, 0.1896, 0.2462], ["O", "4e", 0.2166, 0.7133, 0.2788], ["O", "4e", 0.2256, 0.5388, 0.4666], ["O", "4e", 0.4623, 0.0336, 0.6907], ["O", "4e", 0.4697, 0.2046, 0.9065], ["O", "4e", 0.4967, 0.7176, 0.9353]], "relaxed_in": "r²SCAN", "starting_structure": "a guess, made by putting other elements into another crystal's structure, and relaxing or resizing it with learned potentials"}, "ground_state": {"method": "r²SCAN", "program": "our DFT code", "energy_above_hull_meV_per_atom": 0, "magnetic_order": "none"}, "notes_on_the_results": {"notes": ["Charges from +1 to −1 were calculated, in a supercell of 120 atoms whose images lie 10.4 Å apart. There, at one mean-value k-point, away from Γ, VASP relaxed twelve defect structures with PBEsol, and then, with r²SCAN, the best at each charge that the defect held. A relaxation stops, often at its first step in the second functional, once it is predicted to gain under 4 meV more in the first or 8 meV in the second, and that gain is counted. One that runs out of steps may have up to 50 meV left. The size correction (after Kumagai and Oba) uses a static permittivity of 16 to 25 by axis. Of three sites it is on the one that is lowest at a charge of +1, by 0.19 and 0.34 eV in PBEsol. Its other charges were started only there, and on another site its levels may differ. Of the four sites that Sr has, only three were calculated.", "Aligned by the mean electrostatic potential, HSE06's valence-band top lies 0.78 eV below r²SCAN's, and its conduction-band bottom 0.15 eV above r²SCAN's, whose gap is 1.43 eV with the supercell's settings. These values leave out spin–orbit coupling, which widens the ground state's gap by 0.03 eV. Unless it is said below, a deep level stays put while those edges move, so its depth changes by that edge's shift.", "The level (+1/0) isn't settled: at a charge of 0, the search for a trapped electron found only one that has at most a quarter of its orbital on any one atom, and whose depth this method can't give. Such a carrier can still be a small polaron that one atom shares with its neighbours. By r²SCAN or r²SCAN+rVV10, with the self-interaction taken out, most that we examined had over two thirds of their orbital on seven atoms. It isn't known whether the defect can turn negative.", "At a charge of +1, it has 6 O at 2.33 to 2.39 Å, where Sr had 6 O at 2.39 to 2.44 Å.", "By these energies the crystal can't form from O₂ at 1000 K and 1 bar (−1.10 eV for O), so the growth that needs the least of that gas is taken, whether or not it is the best.", "Where La has a partly filled d or f shell, its levels are less sure, since r²SCAN misplaces such a shell. At a charge of −1 the extra electrons spread widely from each of the search's usual starting structures that settled in PBEsol, whose conduction band lies too low. So four distorted starting structures were relaxed again at a k-point where that band lies 0.20 eV higher. None gave a settled structure with those electrons localised in the gap. A DX centre isn't ruled out.", "These further numbers aren't settled. At a charge of 0 the search for a trapped electron found one that is bound by 0.54 eV, but only 16% of it lies on its leading atom. The distortion that traps the electron costs 0.61 eV, so that its light would peak at 1.21 eV.", "These numbers aren't settled, and are only for information. With the Fermi level at the valence-band top, the formation energy came out at 0.34 eV or less at a charge of 0. A bound isn't a run's energy, but that of the next charge with a weakly bound carrier added.", "With the Fermi level less than 1.99 eV above the valence-band top its energy is below zero, so it would form until it had pushed the Fermi level back."], "on_the_method": {"known_error": "Twenty donors' levels were 0.15 eV from measured ones on average, but the seven deeper than 0.1 eV were 0.4 off and the worst 1.4; formation energies were 0.5 eV off for Schottky and Frenkel pairs, nearly all in halides, and a like calculation of neutral oxygen vacancies was 0.8 eV off."}}, "run_times": {"this_property": ["Our DFT code, r²SCAN single point (60 atoms, 12 k-points): 12 s on 16 vCPUs (Intel Xeon).", "Our DFT code, HSE06 single point with band energies (60 atoms, 8 k-points, bands at 3 k-points): 4.8 min on 32 vCPUs (Intel Xeon).", "Our DFT code, r²SCAN single point with band energies (60 atoms, 30 k-points, bands at 4 k-points): 33 s on 16 vCPUs (Intel Xeon).", "Our DFT code, r²SCAN DFPT Γ-point phonons, permittivity and Born charges with their ground state (60 atoms, 24 k-points, further k-points of its own for the field's response): 22 min on 16 vCPUs (Intel Xeon).", "pydefect, finite-size charge corrections, 16 runs: 2 to 4 s each on 4 vCPUs, summing to 50 s.", "Its runs, timed or not, include those on the perfect crystal, and any on an element, but not those behind its hull of competing phases."]}}